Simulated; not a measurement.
{"formula": "CaSn3Br8", "space_group": "R-3m", "property": "band gap", "method": {"name": "HSE06, without phonons or spin–orbit coupling, but for the values that name the coupling", "program": "dft", "known_error": "In our tests on 31 oxides and halides of Zn, Cd, Ga, In, Ge, Sn or Sb, HSE06's gap was nearly always narrower than the measured one, by 0.55 eV on average."}, "notes": ["The change that spin–orbit coupling makes to the gap is from HSE06 made self-consistent with it.", "Coordinates of k are in the reciprocal axes of the conventional cell."], "structure": {"cell": {"a": 8.625, "c": 18.731}, "sites": [["Ca", "3a", 0, 0, 0], ["Sn", "9e", 0.5, 0, 0], ["Br", "6c", 0, 0, 0.2451], ["Br", "18h", 0.1619, 0.8381, 0.0855]], "relaxed_in": "r²SCAN+rVV10", "starting_structure": "a calculated one from the Alexandria database"}, "values": {"band_gap_eV": 3.01, "gap_type": "indirect", "valence_top_at": "zone-boundary point k = (0, 0.5, 1)", "conduction_bottom_at": "zone-boundary point k = (0, 0, 1.5)", "least_direct_gap_eV": 3.15, "least_direct_gap_at": "zone-boundary point k = (0, 0, 1.5)", "band_gap_with_spin_orbit_eV": 2.95, "least_direct_gap_with_spin_orbit_eV": 3.08}, "ground_state": {"method": "r²SCAN+rVV10", "program": "dft", "energy_above_hull_meV_per_atom": 36, "band_gap_eV": 2.52, "band_gap_with_spin_orbit_eV": 2.46, "magnetic_order": "none"}, "run_times": {"this_property": ["HSE06 single point with band energies, 2 runs (12 atoms): 11 s (16 k-points, bands at 1 k-point) and 24 s (3×3×3 k-mesh, bands at 4 k-points) on 16 vCPUs (AMD EPYC).", "HSE06+SOC single point with band energies (12 atoms, 16 k-points, bands at 1 k-point): 74 s on 16 vCPUs (AMD EPYC).", "Together these used 29 vCPU-minutes."]}}